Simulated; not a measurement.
{"formula": "CeEuN2", "space_group": "R-3m", "property": "Bader charges", "method": {"name": "r²SCAN, with Bader's analysis of the density", "program": "our DFT code", "known_error": "In our tests on over 100 crystals, our DFT code's and VASP's mean charges of an element differed by 0.01 e in the median, and by about 0.3 e at most, in perchlorates, where our DFT code's match a calculation with all the electrons."}, "notes": ["A Bader charge is not an oxidation state: in a salt it's usually smaller, and in an alloy it also counts how the atoms share the space.", "Our own script averages the atoms' charges, and gives any maximum of the density on a bond between two like atoms of a non-metal or metalloid to those atoms.", "Electrons between the atoms, as in an electride, count as an atom's unless the density has a maximum there.", "The remaining notes are on the crystal's structure and ground state.", "r²SCAN leaves the 4f electron of trivalent Ce at the Fermi level, which can make an insulator a metal. A partly filled 4f shell has several states in r²SCAN, and a calculation can end in one that is up to 0.1 eV per atom above the lowest. r²SCAN can make the volume of a compound of divalent Eu 5% too small.", "r²SCAN can choose the wrong magnetic order in a metal."], "caution": "The crystal's structure or ground state is in some doubt; see the notes after the results.", "structure": {"cell": {"a": 3.596, "c": 17.54}, "sites": [["Ce", "3a", 0, 0, 0], ["Eu", "3b", 0, 0, 0.5], ["N", "6c", 0, 0, 0.2586]], "relaxed_in": "r²SCAN", "starting_structure": "a calculated one from the Alexandria database"}, "values": {"mean_charges_e": {"Ce": 1.92, "Eu": 1.5, "N": -1.71}, "mean_basin_volumes_Å3": {"Ce": 17.1, "Eu": 17.8, "N": 15.3}}, "ground_state": {"method": "r²SCAN", "program": "our DFT code", "energy_above_hull_meV_per_atom": 0, "magnetic_order": "ferromagnetic"}, "notes_on_the_results": {"notes": ["The remaining notes are on the crystal's structure and ground state.", "r²SCAN puts europium's filled 4f states too high, which often closes a gap, and then makes its magnetic order unreliable. In that functional the crystal's electrons nearly fill whole bands, so the real one may well be a semiconductor."]}, "run_times": {"this_property": ["Our DFT code, r²SCAN single point with Bader charges (4 atoms, 4,000 k-points, spin-polarised): 65 s on 16 vCPUs (Intel Xeon)."]}}